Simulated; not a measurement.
{"formula": "Sr2NiRh", "space_group": "R3m", "property": "magnetic ground state among collinear orders", "method": {"name": "r²SCAN+rVV10", "program": "dft", "known_error": "On metals of V to Ni other than oxides and halides in our tests, it told rightly whether a magnet has a net moment or is an antiferromagnet in 82 of 96, made strong magnets' net moments 14% too large on average, and gave moments to 13 of 22 that have no magnetic order. Its competing phases and elements may have used any of our builds. Put on one zero, their energies agreed within 0.13 meV per atom in nine of ten, but about one magnetic run in fifty ended in another state."}, "notes": ["The moments are spins alone, and a site's is that within a sphere whose radius is about 0.4 of its atom's shortest bond.", "Plain r²SCAN's moments in the antiferromagnetic metals that we tested were about right where the measured ones are large, but 1 to 2 μB too high where those are about 2 μB or less. Plain r²SCAN also gives moments, small or large, to many metals that have no magnetic order."], "caution": "Some of these results are doubtful; see the notes after them.", "values": {"magnetic_order": "antiferromagnetic", "kind_of_order_is_decided_in_this_method": false, "net_moment_μB_per_formula_unit": 0.0, "site_moments_μB": {"Ni": [0.2, -0.2], "Rh": [0.12, -0.12]}, "list_of_orders": [{"order": "the ground state's order (spins opposed in all of the Ni–Ni pairs at 8.34 Å)", "energy_meV_per_magnetic_atom": -0.2}, {"order": "parallel spins", "energy_meV_per_magnetic_atom": 0}, {"order": "no moments", "energy_meV_per_magnetic_atom": 1.4}]}, "structure": {"cell": {"a": 4.166, "c": 24.036}, "sites": [["Sr", "3a", 0, 0, 0], ["Sr", "3a", 0, 0, 0.1645], ["Ni", "3a", 0, 0, 0.4154], ["Rh", "3a", 0, 0, 0.7491]], "relaxed_in": "r²SCAN+rVV10", "starting_structure": "a calculated one from the Alexandria database"}, "ground_state": {"method": "r²SCAN+rVV10", "program": "dft", "energy_above_hull_meV_per_atom": 0}, "notes_on_the_results": {"notes": ["By their coarse meshes of k-points, the list's energies can be several meV off.", "The magnetic order is undecided, since the lowest states are too close to rank with confidence. The values are for one of them. Spins are parallel out to 7.22 Å, and opposed in all of the Ni–Rh pairs at 8.02 Å and in none of the Ni–Ni pairs at 8.33 Å. The spins form alternating (001) layers, 8.0 Å apart. DFT often gives a metal weak moments that the real one lacks, so this one's may not be real.", "This is the lowest state found from five collinear starts. The list's distances and energies, per Ni or Rh atom, are from rougher runs with fewer k-points, on the structure relaxed from parallel spins. With the two compared states relaxed and with the full k-points, this state lies 0.2 meV per Ni or Rh atom below parallel spins."]}}